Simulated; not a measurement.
{"series": "Ions by the loss of CO from Mo(C2H4)(CO)ₙ, in the gas", "what_changes": "the number of CO ligands, n", "about": "These values are gathered from the members' own records, and the series may have further members that aren't given here. A pair of members is compared in the methods that have both. The methods disagree on it if two put it in opposite orders, each by more than any stated margin, and it's otherwise too close to tell if one is within that margin. Signs are counted likewise. A percentage is null where the mean size is within the margin. Agreement between methods doesn't show that they're right.", "quantities": [{"quantity": "the threshold at 0 K of dissociative ionisation, in eV", "methods_and_checks": ["A threshold is the least energy that an electron has to bring for the parts at rest, with no barrier or resonance calculated, and a negative one means that the step gives out energy. Single points in PySCF, in a triple-zeta basis with diffuse functions (quadruple zeta for CCSD(T)), on ωB97X-D3(BJ) structures, with a shared spin–orbit shift and, unless the value is vertical, zero-point energy. A member may never have been made. Each ion has the lowest form that any start reached. Other isomers weren't searched for, and may lie lower. The check that follows covers only the members that are marked as within it. On 16 measured thresholds of dissociative ionisation (of halomethanes, three hydrides and three carbonyls), ωB97M-V is off by a mean of 0.25 eV (2.1%), which passes the limit of 3% that was set beforehand, as do its trends."], "members": [{"member": "e⁻ + Mo(C2H4)(CO) → Mo(C2H4)⁺ + CO + 2 e⁻", "note": "The methods disagree on the spin of Mo(C2H4)(CO): the singlet is lower in B2GP-PLYP-D3(BJ), by up to 0.19 eV. The relaxed Mo(C2H4)(CO) is taken as the quintet in every method.", "ωB97M-V": 7.34, "PBE0-D3(BJ)": 7.88, "r²SCAN-D4": 8.14, "B2GP-PLYP-D3(BJ)": 7.63, "CCSD(T)": 7.55}, {"member": "e⁻ + Mo(C2H4)(CO)2 → Mo(C2H4)(CO)⁺ + CO + 2 e⁻", "note": "The methods disagree on the spin of Mo(C2H4)(CO)⁺: the quartet is lower in PBE0-D3(BJ) and r²SCAN-D4, by up to 0.10 eV. The relaxed Mo(C2H4)(CO)⁺ is taken as the sextet in every method. CCSD(T) is unsure, since its triples move it by 1.06 eV for this value.", "ωB97M-V": 8.2, "PBE0-D3(BJ)": 8.82, "r²SCAN-D4": 9.1, "B2GP-PLYP-D3(BJ)": 8.98, "CCSD(T)": 8.54}, {"member": "e⁻ + Mo(C2H4)(CO)3 → Mo(C2H4)(CO)2⁺ + CO + 2 e⁻", "note": "ωB97M-V is 0.38 eV from CCSD(T) for this value, so the main value is unsure. The quartet of Mo(C2H4)(CO)2⁺ lies too close to its doublet to be sure of its spin.", "ωB97M-V": 8.74, "PBE0-D3(BJ)": 9.26, "r²SCAN-D4": 9.45, "B2GP-PLYP-D3(BJ)": 9.42, "CCSD(T)": 9.12}, {"member": "e⁻ + Mo(C2H4)(CO)4 → Mo(C2H4)(CO)3⁺ + CO + 2 e⁻", "note": "ωB97M-V lies 0.56 eV outside the other functionals' range for this value, so the main value is unsure. In smaller compounds of transition metals where it did so, CCSD(T) usually lay towards the others.", "ωB97M-V": 8.76, "PBE0-D3(BJ)": 9.31, "r²SCAN-D4": 9.47, "B2GP-PLYP-D3(BJ)": 9.43}, {"member": "e⁻ + Mo(C2H4)(CO)5 → Mo(C2H4)(CO)4⁺ + CO + 2 e⁻", "note": "ωB97M-V lies 0.49 eV outside the other functionals' range for this value, so the main value is unsure. In smaller compounds of transition metals where it did so, CCSD(T) usually lay towards the others.", "ωB97M-V": 8.81, "PBE0-D3(BJ)": 9.3, "r²SCAN-D4": 9.52, "B2GP-PLYP-D3(BJ)": 9.45}], "agreement": {"margin": 0.05, "all methods": {"on_each_member's_sign": {"agree": 5, "disagree": 0}, "on_each_pair's_order": {"agree": 7, "disagree": 0, "too_close_to_tell": 3}}, "PBE0-D3(BJ) against ωB97M-V": {"on_each_member's_sign": {"agree": 5, "disagree": 0}, "on_each_pair's_order": {"agree": 7, "disagree": 0, "too_close_to_tell": 3}, "mean_difference": 0.544, "mean_absolute_difference_as_percent_of_the_mean_size": 6.5, "mean_absolute_difference_in_changes_between_members_as_percent_of_their_mean_size": 8.3}, "r²SCAN-D4 against ωB97M-V": {"on_each_member's_sign": {"agree": 5, "disagree": 0}, "on_each_pair's_order": {"agree": 8, "disagree": 0, "too_close_to_tell": 2}, "mean_difference": 0.766, "mean_absolute_difference_as_percent_of_the_mean_size": 9.2, "mean_absolute_difference_in_changes_between_members_as_percent_of_their_mean_size": 13.4}, "B2GP-PLYP-D3(BJ) against ωB97M-V": {"on_each_member's_sign": {"agree": 5, "disagree": 0}, "on_each_pair's_order": {"agree": 7, "disagree": 0, "too_close_to_tell": 3}, "mean_difference": 0.612, "mean_absolute_difference_as_percent_of_the_mean_size": 7.3, "mean_absolute_difference_in_changes_between_members_as_percent_of_their_mean_size": 29.1}, "CCSD(T) against ωB97M-V": {"on_each_member's_sign": {"agree": 3, "disagree": 0}, "on_each_pair's_order": {"agree": 3, "disagree": 0}, "mean_difference": 0.31, "mean_absolute_difference_as_percent_of_the_mean_size": 3.8, "mean_absolute_difference_in_changes_between_members_as_percent_of_their_mean_size": 12.1}}}, {"quantity": "the threshold at 0 K of dissociative attachment, with the electron on what remains, in eV", "methods_and_checks": ["A threshold is the least energy that an electron has to bring for the parts at rest, with no barrier or resonance calculated, and a negative one means that the step gives out energy. Single points in PySCF, in a triple-zeta basis with diffuse functions (quadruple zeta for CCSD(T)), on ωB97X-D3(BJ) structures, with a shared spin–orbit shift and, unless the value is vertical, zero-point energy. A member may never have been made. Each ion has the lowest form that any start reached. Other isomers weren't searched for, and may lie lower. Thresholds of attachment aren't checked against measurements."], "members": [{"member": "e⁻ + Mo(C2H4)(CO) → Mo(C2H4)⁻ + CO", "note": "The methods disagree on the spin of Mo(C2H4)(CO): the singlet is lower in B2GP-PLYP-D3(BJ), by up to 0.19 eV. The relaxed Mo(C2H4)(CO) is taken as the quintet in every method. The methods disagree on the spin of Mo(C2H4)⁻: the sextet is lower in PBE0-D3(BJ) and r²SCAN-D4, by up to 0.07 eV. The relaxed Mo(C2H4)⁻ is taken as the quartet in every method. Its own record has more doubts.", "ωB97M-V": 0.53, "PBE0-D3(BJ)": 0.95, "r²SCAN-D4": 1.05, "B2GP-PLYP-D3(BJ)": 0.78, "CCSD(T)": 0.5}, {"member": "e⁻ + Mo(C2H4)(CO)2 → Mo(C2H4)(CO)⁻ + CO", "note": "The methods disagree on the spin of Mo(C2H4)(CO)⁻: the sextet is lower in ωB97M-V, by up to 0.02 eV. The relaxed Mo(C2H4)(CO)⁻ is taken as the doublet in every method. The methods disagree on the spin of Mo(C2H4)(CO)⁻: the quartet is lower in PBE0-D3(BJ), by up to 0.03 eV. The relaxed Mo(C2H4)(CO)⁻ is taken as the doublet in every method.", "ωB97M-V": 1.23, "PBE0-D3(BJ)": 1.44, "r²SCAN-D4": 1.43, "B2GP-PLYP-D3(BJ)": 1.46, "CCSD(T)": 1.12}, {"member": "e⁻ + Mo(C2H4)(CO)3 → Mo(C2H4)(CO)2⁻ + CO", "ωB97M-V": 0.78, "PBE0-D3(BJ)": 0.98, "r²SCAN-D4": 1.0, "B2GP-PLYP-D3(BJ)": 0.93, "CCSD(T)": 0.73}, {"member": "e⁻ + Mo(C2H4)(CO)4 → Mo(C2H4)(CO)3⁻ + CO", "ωB97M-V": 0.05, "PBE0-D3(BJ)": 0.09, "r²SCAN-D4": 0.01, "B2GP-PLYP-D3(BJ)": 0.09}, {"member": "e⁻ + Mo(C2H4)(CO)5 → Mo(C2H4)(CO)4⁻ + CO", "ωB97M-V": -0.06, "PBE0-D3(BJ)": -0.13, "r²SCAN-D4": -0.2, "B2GP-PLYP-D3(BJ)": -0.1}], "agreement": {"margin": 0.05, "all methods": {"on_each_member's_sign": {"agree": 4, "disagree": 0, "too_close_to_tell": 1}, "on_each_pair's_order": {"agree": 9, "disagree": 0, "too_close_to_tell": 1}}, "PBE0-D3(BJ) against ωB97M-V": {"on_each_member's_sign": {"agree": 4, "disagree": 0, "too_close_to_tell": 1}, "on_each_pair's_order": {"agree": 9, "disagree": 0, "too_close_to_tell": 1}, "mean_difference": 0.16, "mean_absolute_difference_as_percent_of_the_mean_size": 35.5, "mean_absolute_difference_in_changes_between_members_as_percent_of_their_mean_size": 34.7}, "r²SCAN-D4 against ωB97M-V": {"on_each_member's_sign": {"agree": 4, "disagree": 0, "too_close_to_tell": 1}, "on_each_pair's_order": {"agree": 9, "disagree": 0, "too_close_to_tell": 1}, "mean_difference": 0.152, "mean_absolute_difference_as_percent_of_the_mean_size": 42.3, "mean_absolute_difference_in_changes_between_members_as_percent_of_their_mean_size": 47.7}, "B2GP-PLYP-D3(BJ) against ωB97M-V": {"on_each_member's_sign": {"agree": 4, "disagree": 0, "too_close_to_tell": 1}, "on_each_pair's_order": {"agree": 10, "disagree": 0}, "mean_difference": 0.126, "mean_absolute_difference_as_percent_of_the_mean_size": 26.8, "mean_absolute_difference_in_changes_between_members_as_percent_of_their_mean_size": 23.3}, "CCSD(T) against ωB97M-V": {"on_each_member's_sign": {"agree": 3, "disagree": 0}, "on_each_pair's_order": {"agree": 3, "disagree": 0}, "mean_difference": -0.0633, "mean_absolute_difference_as_percent_of_the_mean_size": 7.5, "mean_absolute_difference_in_changes_between_members_as_percent_of_their_mean_size": 11.4}}}]}